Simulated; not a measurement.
{"formula": "La5InS4", "space_group": "I4/m", "property": "optical response and colour of a metal", "method": {"name": "r²SCAN+rVV10", "program": "dft", "known_error": "In our tests on 21 metals, its reflectance near 633 nm missed the measured one by 4 percentage points in the median, but by 19 to 28 in copper, TiN and AuAl₂, and in an earlier test by 38 in VN."}, "notes": ["The spectrum is that of independent particles, without local fields or spin–orbit coupling. The free electrons' damping isn't calculated, but taken as 0.1 eV. The transitions between bands are smeared by 0.1 eV, and their lifetimes, which would smooth peaks and dips, are left out.", "A reflectance is a flat surface's at normal incidence, and the colour is that of its mirror reflection in daylight. They and ε are means over polarisations. The film is free-standing and has that mean ε, and the sunlight is AM1.5G. The sphere is far smaller than the wavelength, and a value for a range is a mean over photon energy.", "r²SCAN+rVV10 misplaces the f levels of La, so the transitions from or to them are unreliable.", "The lowest plasmon is taken as the first energy at which ε₁ rises through zero with an ε₂ under 2, or under 5 if that zero is sharp. The strongest peak of energy loss can lie far higher. Over 8 eV ε₁ often grazes zero, so the plasmon can be many eV wide, and another zero could have counted. Its energy hasn't been tested against measurement."], "structure": {"cell": {"a": 9.518, "c": 6.005}, "sites": [["La", "2a", 0, 0, 0], ["La", "8h", 0.1881, 0.3945, 0], ["In", "2b", 0, 0, 0.5], ["S", "8h", 0.1044, 0.6989, 0]], "relaxed_in": "r²SCAN+rVV10", "starting_structure": "a guess, made by putting other elements into a known structure and scaling its cell"}, "values": {"unscreened_plasma_energy_of_free_electrons_eV": 2.93, "least_unscreened_plasma_energy_over_polarisations_eV": 2.65, "polarisation_of_plasmon_and_onset": "along c", "lowest_plasmon_eV": 11.54, "interband_onset_eV": null, "reflectance_percent": {"450 nm": 30, "550 nm": 35, "633 nm": 40, "650 nm": 41}, "permittivity_at_633_nm": {"ε1": -1.2, "ε2": 7.3}, "interband_ε2": {"0.5 eV": 39, "0.75 eV": 19, "1 eV": 23, "1.25 eV": 18, "1.5 eV": 12, "2 eV": 6.9, "3 eV": 4.2, "5 eV": 4.3}, "plasmonic_quality_−ε1/ε2_at_633_nm": 0.16, "colour_CIELAB": {"L*": 66, "a*": 1, "b*": 7, "C*": 7}, "sunlight_absorbed_by_an_opaque_piece_percent": 54, "daylight_through_a_10_nm_film_percent": 53, "width_of_hyperbolic_range_eV": 0.0, "absorption_of_a_small_sphere_in_water_um2_per_um3": {"400 to 700 nm": 29, "700 to 1350 nm": 11}, "mean_interband_ε2_from_800_to_2500_nm": 21}, "ground_state": {"method": "r²SCAN+rVV10", "program": "dft", "energy_above_hull_meV_per_atom": 74, "magnetic_order": "none"}, "notes_on_the_results": {"notes": ["The free electrons' plasma energy is 2.93 eV (2.7 across c and 3.4 along c). The plasmon is given for light polarised along c, where the crystal conducts best. That polarisation's ε₁ first rises through zero at 0.75 eV, but with an ε₂ of 18 that is too damped to count as a plasmon. The lowest zero that is sharp, or has little loss, is the plasmon at 11.54 eV.", "Up to 8 eV, the mean ε₂ of the transitions between bands has a local peak of 8.7 at 5.8 eV. For light polarised along c, the ε₂ of the transitions between bands is already over 1 at 0.3 eV, the lowest energy that is looked at, so no onset is given. A clear window, in which it stays under 1 just above the plasmon, is looked for only where the plasmon lies under 5 eV.", "At 633 nm, by axis, ε is 0.21 + 6.2i across c and −3.9 + 9.4i along c. Depending on the polarisation, it reflects 34% across c and 52% along c, a contrast of 18 points.", "Between 0.5 and 5 eV, a small sphere of it in water absorbs with its most prominent peak at 2.76 eV, where its cross-section for each volume is 36 μm² per μm³ and ε is −0.93 + 3.6i for the polarisation that absorbs most. The sphere's plasmon needs ε₁ near −3.5 and a small ε₂.", "From 1.94 eV to 2.87 eV, ε₁ is negative for one polarisation and positive for another, and that is the widest of several such stretches. But to count as hyperbolic it has to be larger in size than ε₂ in both, and no such range is 0.05 eV wide. Within that stretch it comes nearest at 2.60 eV, where ε is 2.3 + 6.2i across c and −1.7 + 5.0i along c."]}, "run_times": {"this_property": ["r²SCAN+rVV10 single point with independent-particle optics (10 atoms, 256 k-points, 128-point k-mesh for the optics, 184 bands, k·p interpolation between the k-points): 42 s on 16 vCPUs (AMD EPYC)."]}}